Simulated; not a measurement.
{"material": "amorphous SiO₂/largely crystalline HfO₂ with an oxide layer of B", "family": "dipole layers between amorphous silica and largely crystalline hafnia", "design": {"dopant": "B", "codopant": null, "share": 50}, "added_cations_1e14_per_cm2": {"B": 7.26}, "method": "Learned potentials made this structure. NEP89 quenched the two films, and PET-MAD relaxed them, and then, with every mass set to 25 u, melted the middle of the stack at 5000 K, held it at 3200 K for 4.5 ps, cooled it to 1400 K in 9 ps and then to 100 K, and relaxed it. r²SCAN at 500 eV (PAW, Γ point, dipole correction) then relaxed it for up to 12 steps, towards 0.12 eV/Å. Atoms tagged 0 stayed where the potentials put them, and those tagged 2 moved as one body. A threshold shift is the vacuum step of a blank, which is the same stack with a layer of HfO₂, less this stack's.", "check_against_measurements": "This method missed its check: for six elements, differences between mean shifts were 0.32 V off, where 0.25 was allowed and predicting no change gives 0.44. That supports a large change's direction, and not its size. The other quantities are unchecked. No measured shift was compared for B.", "limits": "There is no silicon channel, gate metal or fixed charge, and the layer was put at the interface by hand. The potentials have no explicit long-range electrostatics. PET-MAD's energies favour large dipoles more than r²SCAN's do, so it probably exaggerates differences between layers. The slab's free faces can set its gap.", "note": "This is one small glass. Its step scatters by about 0.8 V from glass to glass, so only the mean of many is a prediction. A state's shares are as the DFT code divides it among the atoms, and another division would give other shares.", "caution": "Some of these results are doubtful; see the notes after them.", "zero_of_the_shifts": "The blank only adds HfO₂ to HfO₂, which should shift nothing, yet its vacuum step lies 0.26 ± 0.05 V from that of the stack with no layer, for an unknown cause. So the zero of these shifts is unsure by about that much, and those from the blank were mostly more negative than the measured ones. This layer's mean shift is negative from the blank and positive from the stack with no layer, so the calculation doesn't show which way it moves a threshold.", "threshold_shift_of_all_cells_V": {"mean": -0.07, "standard_error": 0.08, "cells": 127, "mean_from_the_stack_with_no_layer": 0.189}, "r2SCAN": {"vacuum_step_hafnia_less_silica_eV": -1.537, "slab_gap_eV": 4.472, "highest_filled_state_shares": {"O": 0.95, "Si": 0.0, "Hf": 0.05, "B": 0.0}, "lowest_empty_state_shares": {"O": 0.38, "Si": 0.0, "Hf": 0.61, "B": 0.01}, "threshold_shift_V": -0.317, "largest_force_left_eV_per_angstrom": 0.053, "dopants": {"B": {"effective_coordination_number": 3.16, "oxygen_bond_angstrom": 1.398, "share_of_its_oxygens_on_Si": 0.29, "share_of_its_oxygens_on_Hf": 0.71}}, "Si_O_Si_bridges": 43, "oxygens_on_one_Si": 10, "O_O_bonds": 0}, "structure_from_the_learned_potentials": {"cell_angstrom": [10.5, 10.5, 29.0], "elements": "O O O O O O O O O O Si O O Si O Si O Si Si Si O O Si O Si Si O O O O O O O O O Si Si Si Si O O O O Si Si Si Si O O O O O O Si O Si Si Si O Si Si O O O Si O O O O O O O Hf O O Hf O O O Hf Hf O Hf O Hf Hf Hf Hf O Hf O O Hf O O O Hf Hf Hf O O O O O O O O O O O O Hf Hf O Hf Hf O O O Hf O O Hf O O O O O Hf O O O O O O Hf O O Hf O O O O Hf B B O O O O B O O O B O B B O B O B O O", "tags": "00000010100110011001011100111000000101111111001101010010101110101011111111121122221111221121212211222221111222121122121111112121212212212211222211111111111111111111", "positions_angstrom": [[5.554, 1.892, 6.443], [6.562, 4.452, 5.934], [10.26, 9.547, 7.88], [0.335, 1.472, 8.999], [4.855, 10.169, 7.807], [3.696, 0.195, 5.466], [9.563, 4.395, 12.029], [0.95, 10.071, 5.553], [9.351, 8.983, 14.962], [6.982, 8.707, 7.908], [5.445, 3.518, 6.737], [2.791, 5.101, 16.302], [4.368, 0.816, 11.849], [2.313, 3.588, 6.37], [0.058, 5.784, 8.146], [3.546, 7.011, 9.71], [2.37, 5.954, 12.259], [0.138, 5.9, 6.531], [1.889, 1.726, 8.602], [5.128, 7.653, 13.63], [4.656, 7.613, 8.712], [2.084, 7.078, 9.003], [9.823, 7.456, 15.125], [8.031, 3.73, 9.837], [2.177, 0.62, 5.926], [10.296, 10.442, 9.208], [6.993, 3.972, 12.164], [1.451, 8.304, 12.485], [8.883, 1.898, 11.663], [8.821, 9.131, 5.849], [3.919, 3.954, 6.279], [5.776, 3.847, 8.327], [0.394, 7.495, 6.181], [2.238, 0.575, 7.535], [6.264, 9.827, 5.667], [5.546, 10.159, 11.675], [7.304, 8.705, 6.294], [3.042, 1.753, 11.514], [0.776, 6.243, 9.514], [10.119, 6.68, 13.706], [8.794, 0.052, 9.818], [6.383, 5.702, 10.323], [3.429, 7.825, 11.113], [2.64, 4.828, 11.118], [7.601, 5.665, 6.377], [6.919, 4.729, 9.131], [8.565, 0.304, 11.413], [5.451, 8.998, 12.791], [7.612, 5.646, 7.999], [3.768, 5.44, 10.1], [9.173, 5.46, 5.93], [9.532, 9.576, 12.05], [2.057, 3.175, 7.918], [10.387, 9.056, 6.337], [0.805, 9.699, 10.248], [5.102, 0.3, 6.323], [6.623, 5.569, 11.928], [5.566, 8.991, 8.673], [1.242, 4.859, 10.258], [0.267, 8.658, 11.375], [8.383, 3.418, 11.412], [7.103, 7.134, 5.84], [5.473, 6.261, 12.826], [1.957, 2.213, 5.504], [9.124, 5.54, 13.096], [1.336, 4.87, 6.02], [5.627, 9.535, 10.183], [7.953, 6.4, 12.373], [3.162, 3.39, 11.671], [10.449, 7.245, 10.561], [2.777, 1.536, 9.932], [7.039, 0.246, 11.911], [8.008, 3.225, 18.369], [3.334, 4.292, 18.853], [8.3, 4.22, 16.669], [1.308, 7.215, 22.001], [8.27, 7.208, 19.948], [4.57, 2.596, 16.238], [8.307, 5.849, 23.477], [10.058, 4.55, 23.106], [4.81, 1.966, 22.004], [4.81, 5.846, 23.473], [3.043, 6.149, 19.392], [1.417, 9.686, 19.326], [6.5, 0.293, 19.43], [9.962, 5.838, 19.357], [6.556, 9.799, 23.103], [6.56, 4.553, 23.104], [0.83, 7.688, 15.814], [4.915, 8.201, 17.086], [6.556, 8.326, 21.711], [4.821, 1.459, 19.895], [1.307, 1.964, 22.005], [1.319, 1.663, 19.762], [1.306, 8.655, 23.526], [8.306, 0.597, 23.481], [6.539, 6.055, 19.171], [10.168, 0.478, 19.186], [10.056, 9.8, 23.104], [3.059, 3.076, 21.72], [10.058, 3.076, 21.718], [8.305, 8.656, 23.523], [4.811, 3.406, 23.53], [7.144, 7.712, 18.033], [8.358, 9.594, 19.125], [4.845, 6.85, 19.968], [3.068, 7.734, 18.143], [4.804, 0.597, 23.476], [10.058, 8.326, 21.714], [3.058, 8.327, 21.714], [6.15, 4.096, 18.429], [8.307, 7.214, 21.999], [3.0, 0.585, 19.361], [5.393, 0.403, 16.221], [4.807, 7.215, 21.999], [3.059, 4.55, 23.106], [1.208, 6.965, 19.919], [1.308, 5.845, 23.474], [5.121, 6.208, 17.506], [4.415, 4.294, 17.245], [3.354, 8.935, 16.034], [8.375, 1.689, 19.809], [2.136, 8.705, 14.617], [8.18, 4.836, 19.571], [8.309, 3.407, 23.531], [7.736, 0.722, 15.688], [10.055, 5.797, 21.518], [1.104, 5.813, 17.837], [8.308, 1.964, 22.006], [5.184, 9.566, 18.672], [1.307, 3.404, 23.534], [3.05, 0.548, 21.52], [1.774, 0.086, 14.442], [3.058, 5.799, 21.52], [10.053, 0.548, 21.521], [1.097, 8.233, 17.917], [4.807, 8.654, 23.527], [6.555, 0.548, 21.52], [9.656, 0.338, 15.647], [0.049, 10.007, 17.306], [1.305, 0.596, 23.478], [6.559, 5.798, 21.516], [6.56, 3.077, 21.717], [3.056, 9.802, 23.104], [4.381, 1.319, 16.632], [1.628, 4.882, 16.93], [8.954, 6.406, 16.006], [3.452, 7.627, 13.523], [6.866, 1.451, 17.744], [9.903, 1.918, 17.468], [0.091, 3.142, 17.628], [8.584, 4.703, 14.393], [3.362, 0.956, 17.461], [0.987, 3.641, 16.751], [1.143, 1.009, 13.634], [10.144, 3.833, 18.716], [8.597, 5.095, 15.693], [6.668, 0.871, 16.481], [5.57, 7.74, 15.16], [2.704, 7.328, 12.225], [9.67, 7.635, 18.265], [8.319, 8.16, 18.778], [10.418, 1.376, 14.116], [1.755, 1.396, 12.461]]}, "structure_after_r2SCAN": {"cell_angstrom": [10.5, 10.5, 29.0], "elements": "O O O O O O O O O O Si O O Si O Si O Si Si Si O O Si O Si Si O O O O O O O O O Si Si Si Si O O O O Si Si Si Si O O O O O O Si O Si Si Si O Si Si O O O Si O O O O O O O Hf O O Hf O O O Hf Hf O Hf O Hf Hf Hf Hf O Hf O O Hf O O O Hf Hf Hf O O O O O O O O O O O O Hf Hf O Hf Hf O O O Hf O O Hf O O O O O Hf O O O O O O Hf O O Hf O O O O Hf B B O O O O B O O O B O B B O B O B O O", "tags": "00000010100110011001011100111000000101111111001101010010101110101011111111121122221111221121212211222221111222121122121111112121212212212211222211111111111111111111", "positions_angstrom": [[5.554, 1.892, 6.443], [6.562, 4.452, 5.934], [10.26, 9.547, 7.88], [0.335, 1.472, 8.999], [4.855, 10.169, 7.807], [3.696, 0.195, 5.466], [9.596, 4.358, 11.876], [0.95, 10.071, 5.553], [9.58, 8.847, 14.845], [6.982, 8.707, 7.908], [5.445, 3.518, 6.737], [2.942, 4.876, 16.153], [4.42, 0.814, 11.827], [2.313, 3.588, 6.37], [0.058, 5.784, 8.146], [3.555, 6.996, 9.697], [2.405, 5.938, 12.25], [0.138, 5.9, 6.531], [1.889, 1.726, 8.602], [5.149, 7.617, 13.574], [4.656, 7.613, 8.712], [2.096, 7.064, 8.992], [9.967, 7.3, 15.013], [8.008, 3.68, 9.785], [2.177, 0.62, 5.926], [10.296, 10.442, 9.208], [7.026, 3.932, 12.135], [1.477, 8.296, 12.466], [8.899, 1.865, 11.616], [8.821, 9.131, 5.849], [3.919, 3.954, 6.279], [5.776, 3.847, 8.327], [0.394, 7.495, 6.181], [2.238, 0.575, 7.535], [6.264, 9.827, 5.667], [5.58, 10.147, 11.663], [7.304, 8.705, 6.294], [3.082, 1.736, 11.506], [0.791, 6.23, 9.505], [10.249, 6.536, 13.593], [8.792, 0.014, 9.811], [6.421, 5.701, 10.33], [3.446, 7.813, 11.098], [2.665, 4.81, 11.107], [7.601, 5.665, 6.377], [6.919, 4.729, 9.131], [8.582, 0.27, 11.404], [5.473, 8.97, 12.763], [7.612, 5.646, 7.999], [3.791, 5.427, 10.091], [9.173, 5.46, 5.93], [9.557, 9.555, 12.04], [2.057, 3.175, 7.918], [10.387, 9.056, 6.337], [0.819, 9.701, 10.24], [5.102, 0.3, 6.323], [6.661, 5.531, 11.926], [5.566, 8.991, 8.673], [1.271, 4.851, 10.246], [0.291, 8.647, 11.356], [8.392, 3.37, 11.343], [7.103, 7.134, 5.84], [5.487, 6.216, 12.795], [1.957, 2.213, 5.504], [9.205, 5.44, 13.008], [1.336, 4.87, 6.02], [5.662, 9.53, 10.177], [7.988, 6.338, 12.414], [3.172, 3.372, 11.672], [10.471, 7.234, 10.552], [2.777, 1.526, 9.934], [7.069, 0.218, 11.926], [8.155, 3.01, 18.22], [3.519, 4.053, 18.665], [8.48, 4.071, 16.565], [1.469, 6.976, 21.851], [8.431, 6.979, 19.8], [4.789, 2.387, 16.054], [8.469, 5.611, 23.327], [10.22, 4.312, 22.956], [4.972, 1.727, 21.854], [4.972, 5.608, 23.323], [3.197, 5.885, 19.253], [1.604, 9.465, 19.2], [6.655, 0.068, 19.294], [10.119, 5.614, 19.204], [6.718, 9.56, 22.953], [6.722, 4.315, 22.954], [0.972, 7.463, 15.711], [4.99, 8.022, 17.01], [6.718, 8.088, 21.561], [4.993, 1.258, 19.759], [1.468, 1.726, 21.855], [1.481, 1.439, 19.61], [1.468, 8.416, 23.376], [8.467, 0.358, 23.33], [6.699, 5.839, 19.014], [10.345, 0.266, 19.055], [10.217, 9.562, 22.954], [3.22, 2.837, 21.569], [10.22, 2.838, 21.568], [8.466, 8.417, 23.373], [4.973, 3.168, 23.38], [7.279, 7.542, 17.918], [8.515, 9.378, 19.01], [4.998, 6.609, 19.812], [3.222, 7.471, 18.02], [4.966, 0.358, 23.326], [10.22, 8.087, 21.564], [3.219, 8.089, 21.564], [6.31, 3.882, 18.267], [8.469, 6.976, 21.848], [3.193, 0.366, 19.203], [5.554, 0.166, 16.096], [4.968, 6.976, 21.849], [3.22, 4.312, 22.956], [1.368, 6.726, 19.772], [1.47, 5.607, 23.324], [5.302, 6.004, 17.333], [4.593, 4.096, 17.05], [3.362, 8.834, 16.016], [8.532, 1.468, 19.666], [2.152, 8.677, 14.587], [8.337, 4.613, 19.425], [8.47, 3.169, 23.38], [7.915, 0.489, 15.574], [10.217, 5.559, 21.368], [1.242, 5.585, 17.684], [8.47, 1.725, 21.856], [5.24, 9.39, 18.594], [1.469, 3.165, 23.383], [3.212, 0.31, 21.369], [1.59, 0.051, 14.533], [3.219, 5.561, 21.369], [10.215, 0.309, 21.37], [1.261, 8.023, 17.795], [4.969, 8.416, 23.377], [6.716, 0.31, 21.369], [9.866, 0.227, 15.528], [0.228, 9.822, 17.195], [1.466, 0.357, 23.328], [6.721, 5.56, 21.366], [6.722, 2.838, 21.566], [3.218, 9.563, 22.954], [4.567, 1.124, 16.482], [1.771, 4.663, 16.774], [9.06, 6.27, 15.873], [3.478, 7.615, 13.499], [7.014, 1.22, 17.613], [10.037, 1.721, 17.301], [0.234, 2.939, 17.473], [8.736, 4.538, 14.286], [3.536, 0.804, 17.317], [1.119, 3.432, 16.583], [1.133, 1.016, 13.623], [10.309, 3.604, 18.585], [8.75, 4.943, 15.58], [6.835, 0.634, 16.346], [5.618, 7.67, 15.093], [2.728, 7.312, 12.206], [9.828, 7.436, 18.129], [8.473, 7.959, 18.644], [10.409, 1.458, 14.006], [1.868, 1.308, 12.508]]}, "notes_on_the_results": {"known_limit": "The melt's height was fixed by an assumed volume for each oxide, mostly near its crystal's, so the added thickness largely repeats that input, and says little about which volumes suit a glass. Also, the blank's own HfO₂ opens about two Si–O–Si bridges a cell, and leaves about four more oxygens on one Si, so a gain in bridges against the blank needn't mean that a layer makes any. "}, "run_times": ["melt and quench of 2 cells with the learned potential PET-MAD, 64 runs (164 atoms): 2,351 to 4,803 s each on 4 vCPUs (AMD EPYC, Intel Xeon).", "r²SCAN relaxation, 128 runs (164 atoms): 96 to 655 s each on 16 vCPUs (AMD EPYC, Intel Xeon).", "HSE06 single point, 4 runs (164 atoms): 414 to 902 s each on 16 vCPUs (AMD EPYC, Intel Xeon)."]}